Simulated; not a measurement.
{"formula": "C15H22N2", "space_group": "P2_1", "property": "relaxed structure and formation energy", "method": {"name": "r²SCAN+rVV10", "program": "dft", "known_error": "On molecular and organic crystals with hydrogen in our tests, none with a Hubbard U, it put 14 formation energies 0.1 eV per atom below their measured enthalpies, and made volumes 5% too small, on average. Its competing phases and elements may have used any of our builds. Put on one zero, their energies agreed within 0.13 meV per atom in nine of ten, but about one magnetic run in fifty ended in another state."}, "notes": ["A learned potential took the relaxation's first steps, and DFT finished it. No distortion of lower symmetry was looked for, except any that an order of spins or orbitals brings, so the crystal may be unstable against one.", "The hull is built from a list of measured and predicted phases of these elements, in the same method. Most of those were relaxed by a learned potential and then loosely by DFT, which in a few left the potential's cell as it was.", "The formation energy leaves out zero-point energy, which matters with so much hydrogen.", "The cohesive energy is relative to free atoms, and not to free molecules.", "An organic compound can lie far above the hull and still keep, since its bonds change only over high barriers.", "The groups are judged by their atoms' distances, and leave out bonds to metals.", "A label such as C1 counts that element's sites, in the structure's order.", "The formation energy is relative to graphite, H₂ molecules and N₂ molecules.", "Our list of phases has no other structure of this formula, so none was compared.", "In a crystal of molecules, the gap in r²SCAN+rVV10 was typically 35 to 45% narrower than by G₀W₀ in our tests."], "values": {"formation_energy_eV_per_atom": -0.067, "energy_above_hull_meV_per_atom": 140, "cohesive_energy_eV_per_atom": 4.6, "band_gap_eV": 2.62, "gap_is_direct": false, "least_direct_gap_eV": 2.64, "density_g_per_cm3": 1.17, "volume_Å3_per_atom": 8.41, "magnetic_order": "none", "covalent_groups_of_non_metals_per_formula_unit": {"C15H22N2": 1}, "dimensions_of_bonding": 0, "is_polar": true, "nearest_neighbours_Å": {"C–H": 1.08, "C–N": 1.16, "C–C": 1.38}, "neighbours": {"C1": "3 C (2 at 1.40 and 1 at 1.42 Å)", "C2": "1 N at 1.16 Å and 1 C at 1.42 Å (N–C–C 179°)", "C3, C4, C6 and C7": "1 H at 1.08 Å and 2 C at 1.38 to 1.40 Å (C–C–C 120 to 121°)", "C5, C8, C10, C12, C13 and C15": "3 H at 1.09 Å and 1 C at 1.53 to 1.54 Å", "C9": "2 C at 1.40 Å and 1 N at 1.42 Å", "C11 and C14": "1 N at 1.51 Å and 3 C at 1.53 to 1.54 Å", "H1, H2, H3, H4, H5, H6, H7, H8, H9, H10, H11, H12, H13, H14, H15, H16, H17, H18, H19, H20, H21 and H22": "1 C at 1.08 to 1.09 Å", "N1": "1 C at 1.16 Å", "N2": "3 C (1 at 1.42 and 2 at 1.51 Å)"}, "lowest_mixture_of_other_formulas": [{"formula": "CH4", "space_group": "I-43m", "share_of_atoms": 0.513, "formation_energy_eV_per_atom": -0.258, "structure_is_from": "the Materials Project"}, {"formula": "C", "share_of_atoms": 0.282}, {"formula": "NH3", "space_group": "P2_13", "share_of_atoms": 0.205, "formation_energy_eV_per_atom": -0.365, "structure_is_from": "the Materials Project"}], "energy_above_that_mixture_meV_per_atom": 140}, "structure": {"cell": {"a": 8.461, "b": 7.996, "c": 9.73, "beta": 94.58}, "sites": [["C", "2a", 0.0402, 0, 0.2319], ["C", "2a", 0.0763, 0.6276, 0.7868], ["C", "2a", 0.0857, 0.9389, 0.3642], ["C", "2a", 0.1121, 0.9368, 0.118], ["C", "2a", 0.1944, 0.4348, 0.3745], ["C", "2a", 0.2012, 0.8164, 0.3811], ["C", "2a", 0.227, 0.8142, 0.137], ["C", "2a", 0.248, 0.421, 0.128], ["C", "2a", 0.2744, 0.7518, 0.2685], ["C", "2a", 0.3163, 0.1031, 0.6498], ["C", "2a", 0.3245, 0.4536, 0.2742], ["C", "2a", 0.4117, 0.1128, 0.8992], ["C", "2a", 0.4277, 0.3632, 0.7494], ["C", "2a", 0.4462, 0.1721, 0.7545], ["C", "2a", 0.4464, 0.3166, 0.3114], ["H", "2a", 0.0321, -0.0106, 0.4527], ["H", "2a", 0.0779, 0.9828, 0.0153], ["H", "2a", 0.0914, 0.5128, 0.3452], ["H", "2a", 0.1542, 0.3051, 0.3738], ["H", "2a", 0.1518, 0.509, 0.1023], ["H", "2a", 0.2043, 0.1665, 0.6646], ["H", "2a", 0.1975, 0.2952, 0.1227], ["H", "2a", 0.2403, 0.4664, 0.4793], ["H", "2a", 0.2382, 0.7704, 0.4833], ["H", "2a", 0.2799, 0.7662, 0.0476], ["H", "2a", 0.293, 0.1547, 0.9197], ["H", "2a", 0.296, 0.9701, 0.6623], ["H", "2a", 0.3045, 0.3936, 0.7634], ["H", "2a", 0.3328, 0.4306, 0.0498], ["H", "2a", 0.3471, 0.1273, 0.5449], ["H", "2a", 0.3845, 0.1966, 0.3042], ["H", "2a", 0.4126, 0.977, 0.9076], ["H", "2a", 0.4563, 0.4133, 0.6499], ["H", "2a", 0.4588, 0.8105, 0.7577], ["H", "2a", 0.4946, 0.1646, 0.9799], ["H", "2a", 0.4986, 0.3305, 0.417], ["H", "2a", 0.501, 0.4278, 0.8299], ["N", "2a", 0.1706, 0.7322, 0.8028], ["N", "2a", 0.3933, 0.6267, 0.2913]], "relaxed_in": "r²SCAN+rVV10", "before_relaxation": {"source": "a measured one from the Crystallography Open Database", "space_group": "P2_1", "cell": {"a": 8.403, "b": 8.207, "c": 10.092, "beta": 92.33}, "sites": [["C", "2a", 0.0442, 0, 0.2302], ["C", "2a", 0.0727, 0.6278, 0.7889], ["C", "2a", 0.0961, 0.9539, 0.3575], ["C", "2a", 0.1069, 0.9243, 0.1202], ["C", "2a", 0.1919, 0.4509, 0.3779], ["C", "2a", 0.2104, 0.8326, 0.3738], ["C", "2a", 0.2206, 0.8034, 0.1384], ["C", "2a", 0.2513, 0.4225, 0.14], ["C", "2a", 0.2745, 0.7557, 0.2655], ["C", "2a", 0.3133, 0.1122, 0.6577], ["C", "2a", 0.3253, 0.4632, 0.278], ["C", "2a", 0.4054, 0.1158, 0.8969], ["C", "2a", 0.4256, 0.3627, 0.7554], ["C", "2a", 0.4422, 0.1759, 0.7572], ["C", "2a", 0.4473, 0.3316, 0.3169], ["H", "2a", 0.0536, 0.0051, 0.4327], ["H", "2a", 0.0718, 0.9556, 0.0332], ["H", "2a", 0.1044, 0.524, 0.3506], ["H", "2a", 0.1525, 0.3386, 0.3803], ["H", "2a", 0.1602, 0.4943, 0.1206], ["H", "2a", 0.2121, 0.167, 0.673], ["H", "2a", 0.2156, 0.3088, 0.1385], ["H", "2a", 0.2339, 0.4822, 0.4662], ["H", "2a", 0.2456, 0.8014, 0.4608], ["H", "2a", 0.2627, 0.7518, 0.0631], ["H", "2a", 0.2979, 0.1502, 0.9185], ["H", "2a", 0.3005, 0.9944, 0.6696], ["H", "2a", 0.3156, 0.3926, 0.7732], ["H", "2a", 0.3311, 0.4383, 0.073], ["H", "2a", 0.3452, 0.1345, 0.5672], ["H", "2a", 0.3951, 0.2248, 0.3156], ["H", "2a", 0.4121, 0.9966, 0.8996], ["H", "2a", 0.4528, 0.4042, 0.6682], ["H", "2a", 0.4672, 0.8319, 0.7463], ["H", "2a", 0.4829, 0.1622, 0.9615], ["H", "2a", 0.4921, 0.3538, 0.4062], ["H", "2a", 0.4978, 0.41, 0.8237], ["N", "2a", 0.1655, 0.73, 0.8062], ["N", "2a", 0.3942, 0.6322, 0.2894]]}}, "measured": ["Measured at 100 K: a = 8.403 Å, b = 8.207 Å, c = 10.092 Å and β = 92.33° (Druzhinin et al., The journal of physical chemistry. A, 2015; COD 1540572). The relaxed volume is 5.6% smaller. In the measured cell, the relaxed fractional coordinates put every atom but H within 0.15 Å of its measured place, and every H within 0.33 Å. A measured place of H is often rough, above all where it was found with X-rays, which hardly see H and put it too near the atom that it is bonded to."], "notes_on_the_results": {"notes": ["Its volume ends 6% smaller than in the measured structure from which it began. The calculation leaves out thermal and zero-point expansion.", "The strongest bonds, judged by their lengths, form separate C₁₅H₂₂N₂ groups, and the shortest contact between those is H–H at 2.19 Å. Between atoms other than H it is C–N at 3.31 Å.", "No moments survive from a start with parallel spins.", "The band gap is indirect, from the zone-boundary point k = (0.5, 0, 0) to a point near k = (0.5, 0.39, 0). The least direct gap lies at the zone-boundary point k = (0.5, 0, 0). Here k is in the reciprocal axes of the conventional cell."]}, "run_times": {"relaxation_and_ground_state": ["The learned potential PET-MAD, first guess at the structure, which DFT may not use (78 atoms): 32 s on 4 vCPUs (Intel Xeon).", "r²SCAN+rVV10 single point (78 atoms, 18 k-points, spin-polarised): 17 s on 16 vCPUs (AMD EPYC).", "r²SCAN+rVV10 relaxation, 2 runs (78 atoms): 36 s (18 k-points, 13 steps) and 67 s (72 k-points, 2 steps) on 16 vCPUs.", "r²SCAN+rVV10 single point with band energies, 3 runs (78 atoms, 3×3×3 k-mesh): from 25 s (bands at 46 k-points) to 30 s (bands at 44 k-points) on 16 vCPUs (AMD EPYC), summing to 81 s.", "Together these used 56 vCPU-minutes."]}}